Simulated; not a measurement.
{"formula": "Ti5Ni4Zn", "space_group": "P4/mmm", "property": "Bader charges", "method": {"name": "r²SCAN, with Bader's analysis of the density", "program": "our DFT code", "known_error": "In our tests on over 100 crystals, our DFT code's and VASP's mean charges of an element differed by 0.01 e in the median, and by about 0.3 e at most, in perchlorates, where our DFT code's match a calculation with all the electrons."}, "notes": ["Sites are numbered by element in the order of the structure's list, and are given only where an element's atoms differ by 0.05 e or more.", "A Bader charge is not an oxidation state: in a salt it's usually smaller, and in an alloy it also counts how the atoms share the space.", "Our own script averages the atoms' charges, and gives any maximum of the density on a bond between two like atoms of a non-metal or metalloid to those atoms.", "Electrons between the atoms, as in an electride, count as an atom's unless the density has a maximum there.", "The remaining notes are on the crystal's structure and ground state.", "r²SCAN can give a metal moments that are too large, or that the real one lacks, and can choose the wrong order."], "caution": "The crystal's structure or ground state is in some doubt; see the notes after the results.", "values": {"mean_charges_e": {"Ti": 1.25, "Ni": -1.3, "Zn": -1.03}, "charges_of_unlike_sites_e": {"Ti1": 1.24, "Ti2": 1.35, "Ti3": 1.14}, "mean_basin_volumes_Å3": {"Ti": 10.7, "Ni": 16.6, "Zn": 19.1}}, "structure": {"cell": {"a": 2.912, "c": 16.368}, "sites": [["Ti", "1a", 0, 0, 0], ["Ti", "2g", 0, 0, 0.1934], ["Ti", "2g", 0, 0, 0.3857], ["Ni", "2h", 0.5, 0.5, 0.1065], ["Ni", "2h", 0.5, 0.5, 0.2799], ["Zn", "1d", 0.5, 0.5, 0.5]], "relaxed_in": "r²SCAN", "starting_structure": "a calculated one from the Alexandria database"}, "ground_state": {"method": "r²SCAN", "program": "our DFT code", "energy_above_hull_meV_per_atom": 60, "magnetic_order": "antiferromagnetic", "kind_of_order_is_decided_in_this_method": false}, "notes_on_the_results": {"notes": ["The remaining notes are on the crystal's structure and ground state.", "The magnetic order is undecided, since the lowest states are too close to rank with confidence."]}, "run_times": {"this_property": ["Our DFT code, r²SCAN single point with Bader charges (20 atoms, 338 k-points, spin-polarised): 94 s on 16 vCPUs (Intel Xeon)."]}}